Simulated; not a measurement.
{"formula": "V6PtGe", "space_group": "Pm-3", "property": "magnetic ground state among collinear orders", "method": {"name": "r²SCAN", "program": "dft", "known_error": "On metals of V to Ni other than oxides and halides in our tests, it told rightly whether a magnet has a net moment or is an antiferromagnet in 82 of 96, made strong magnets' net moments 14% too large on average, and gave moments to 13 of 22 that have no magnetic order. Its competing phases and elements may have used any of our builds. Put on one zero, their energies agreed within 0.13 meV per atom in nine of ten, but about one magnetic run in fifty ended in another state."}, "notes": ["The moments are spins alone, and a site's is that within a sphere whose radius is about 0.4 of its atom's shortest bond.", "The values with spin–orbit coupling rest on a further run, with no atom moved and the spins started along c. All the others leave it out.", "Plain r²SCAN's moments in the antiferromagnetic metals that we tested were about right where the measured ones are large, but 1 to 2 μB too high where those are about 2 μB or less. Plain r²SCAN also gives moments, small or large, to many metals that have no magnetic order."], "caution": "Some of these results are doubtful; see the notes after them.", "structure": {"cell": {"a": 4.774}, "sites": [["V", "6f", 0.2498, 0, 0.5], ["Pt", "1a", 0, 0, 0], ["Ge", "1b", 0.5, 0.5, 0.5]], "relaxed_in": "r²SCAN", "starting_structure": "a calculated one, made by putting other elements into a structure from the Materials Project or the Crystallography Open Database and relaxing it with the learned potential PET-OMat"}, "values": {"magnetic_order": "antiferromagnetic", "kind_of_order_is_decided_in_this_method": false, "net_moment_μB_per_formula_unit": 0.0, "site_moments_μB": {"V": [0.54, -0.54]}, "with_spin_orbit": {"sizes_of_spin_moments_μB": {"V": 0.5}}, "without_it_on_the_same_k_points": {"sizes_of_spin_moments_μB": {"V": 0.54}}, "list_of_orders": [{"order": "the ground state's order (spins opposed in all of the V–V pairs at 2.38 Å and half at 2.92 Å)", "energy_meV_per_magnetic_atom": -1.5}, {"order": "spins opposed in all of the V–V pairs at 2.38 Å (0.4 μB on only 1/3 of the V)", "energy_meV_per_magnetic_atom": -0.4}, {"order": "no moments", "energy_meV_per_magnetic_atom": 0}]}, "ground_state": {"method": "r²SCAN", "program": "dft", "energy_above_hull_meV_per_atom": 17}, "notes_on_the_results": {"notes": ["By their coarse meshes of k-points, the list's energies can be several meV off.", "The magnetic order is undecided, since the lowest states are too close to rank with confidence. The values are for one of them. Spins are opposed in all of the V–V pairs at 2.39 Å and in half at 2.92 Å. The spins form alternating (111) layers, 1.4 Å apart. DFT often gives a metal weak moments that the real one lacks, so this one's may not be real.", "This is the lowest state found from 11 collinear starts. The list's distances and energies, per V, are from rougher runs with fewer k-points, on the structure relaxed from parallel spins. With the two compared states relaxed and with the full k-points, this state lies 2.5 meV per V below the state without moments.", "In its magnetic order, a distortion strains the crystal by up to 0.3% and shifts atoms by up to 0.01 Å, which is averaged out in the structure that is given."]}}